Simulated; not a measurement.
{"formula": "Sr2Ga5Ge3", "space_group": "P-4m2", "property": "Bader charges", "method": {"name": "r²SCAN, with Bader's analysis of the density", "program": "our DFT code", "known_error": "In our tests on over 100 crystals, our DFT code's and VASP's mean charges of an element differed by 0.01 e in the median, and by about 0.3 e at most, in perchlorates, where our DFT code's match a calculation with all the electrons."}, "notes": ["Sites are numbered by element in the order of the structure's list, and are given only where an element's atoms differ by 0.05 e or more.", "A Bader charge is not an oxidation state: in a salt it's usually smaller, and in an alloy it also counts how the atoms share the space.", "Our own script averages the atoms' charges, and gives any maximum of the density on a bond between two like atoms of a non-metal or metalloid to those atoms.", "Electrons between the atoms, as in an electride, count as an atom's unless the density has a maximum there."], "structure": {"cell": {"a": 4.672, "c": 9.964}, "sites": [["Sr", "2g", 0, 0.5, 0.2469], ["Ga", "1a", 0, 0, 0], ["Ga", "1b", 0.5, 0.5, 0], ["Ga", "1c", 0.5, 0.5, 0.5], ["Ga", "2g", 0, 0.5, 0.8748], ["Ge", "1d", 0, 0, 0.5], ["Ge", "2g", 0, 0.5, 0.6203]], "relaxed_in": "r²SCAN", "starting_structure": "a calculated one from the Alexandria database"}, "values": {"mean_charges_e": {"Sr": 1.41, "Ga": -0.26, "Ge": -0.5}, "charges_of_unlike_sites_e": {"Ga1": -0.35, "Ga2": -0.36, "Ga3": -0.03, "Ga4": -0.29, "Ge1": -0.36, "Ge2": -0.57}, "mean_basin_volumes_Å3": {"Sr": 19.8, "Ga": 21.5, "Ge": 23.4}}, "ground_state": {"method": "r²SCAN", "program": "our DFT code", "energy_above_hull_meV_per_atom": 85, "magnetic_order": "none"}, "run_times": {"this_property": ["Our DFT code, r²SCAN single point with Bader charges (10 atoms, 432 k-points): 37 s on 4 vCPUs (AMD EPYC)."]}}